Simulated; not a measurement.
{"formula": "BaAg2O2", "space_group": "I4_1/amd", "property": "elastic stiffness", "method": {"name": "r²SCAN, from the stresses under strains of about 1% with the atoms relaxed, at 0 K", "program": "dft", "known_error": "In our tests of r²SCAN on semiconductors and insulators without moments, the bulk modulus was typically 6% from the measured one (167 crystals), and the shear modulus 4%, mostly too high (57)."}, "notes": ["The constants are the independent ones, in Voigt's notation, with x along a and y in the plane of a and b.", "The first three moduli are a polycrystal's, as Hill's means of Reuss's and Voigt's bounds, and they give the sound speeds and the Debye temperature. The hydrostatic bulk modulus is a single crystal's, in the limit of zero pressure. The minimum conductivity is Cahill's estimate of what vibrations alone would carry in the same solid fully disordered, at high temperature, and isn't the crystal's.", "An elastically stable crystal can still have unstable vibrations.", "The remaining notes are on the crystal's structure and ground state.", "r²SCAN puts Cu's and Ag's filled d levels too high, so such a compound's gap is typically 0.8 to 1.5 eV too narrow, and can close."], "structure": {"origin_choice": 2, "cell": {"a": 5.856, "c": 10.812}, "sites": [["Ag", "8c", 0, 0, 1], ["Ba", "4b", 0, 0.25, 0.375], ["O", "8e", 0, 0.25, 0.1363]], "relaxed_in": "r²SCAN", "starting_structure": "a calculated one from the Open Quantum Materials Database"}, "values": {"bulk_modulus_GPa": 66.5, "shear_modulus_GPa": 21.1, "young_modulus_GPa": 57.3, "poisson_ratio": 0.36, "elastically_stable": true, "elastic_constants_GPa": {"C11": 84.7, "C12": 33.8, "C13": 63.8, "C33": 173, "C44": 18.1, "C66": 15.4}, "density_g_per_cm3": 6.9, "hydrostatic_bulk_modulus_GPa": 59.1, "bulk_modulus_bounds_GPa": [59.1, 73.9], "shear_modulus_bounds_GPa": [19.9, 22.4], "universal_anisotropy_index": 0.87, "bulk_over_shear_modulus": 3.15, "young_moduli_along_x_y_z_GPa": [59.4, 59.4, 104], "linear_compressibilities_along_x_y_z_per_TPa": [8.84, 8.84, -0.74], "longitudinal_sound_speed_km_per_s": 3.7, "transverse_sound_speed_km_per_s": 1.75, "mean_sound_speed_km_per_s": 1.97, "debye_temperature_K": 222, "minimum_lattice_thermal_conductivity_W_per_m_K": 0.57}, "ground_state": {"method": "r²SCAN", "program": "dft", "energy_above_hull_meV_per_atom": 17, "magnetic_order": "none"}, "notes_on_the_results": {"notes": ["The remaining notes are on the crystal's structure and ground state.", "The crystal's relaxation began in space group C2/c with 10 atoms in the primitive cell, and ended within 0.03 Å of the higher symmetry of space group I4_1/amd."]}, "run_times": {"this_property": ["r²SCAN relaxation in a fixed cell for the elastic constants, 9 runs (10 atoms, 5×5×5 k-mesh): from 7 s (1 step) to 33 s (6 steps) on 16 vCPUs, summing to 2.2 min."]}}